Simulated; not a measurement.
{"material": "amorphous Nd₀.₇Al₀.₃O₁.₀₉N₀.₂₇ on InGaSb₂", "family": "amorphous insulators on silicon, germanium and other cubic channels", "design": {"channel": "InGaSb2", "host": "Nd", "guest": "Al", "share": 0.3, "nitrogen": 0.2}, "what": "one periodic stack of amorphous Nd₀.₇Al₀.₃O₁.₀₉N₀.₂₇ and InGaSb₂(001), with two interfaces", "formula": "Al21Ga24In24Nd49N22O84Sb40", "method": "A stack is periodic, with two abrupt interfaces on InGaSb₂(001), and has no native oxide, interlayer, hydrogen or fixed charge. Both of the channel's faces end in Ga and In. The insulator has just enough extra anions to take the electrons of the faces' cut bonds. The channel is an unstrained, ordered cell of eight atoms, and not a random alloy. The insulator was melted and quenched between the faces by the learned potential PET-MAD, with every mass set to 25 u, under restraints that keep the channel whole, its back bonds free of anions, the anions apart and the film unpolarised. Then r²SCAN relaxed it for up to about eight steps at one k-point, with the channel's inner planes held, and lined up the two sides by the potentials at their atoms. The insulator's edges are medians over 6 cells of the glass alone, which PET-MAD quenched and r²SCAN relaxed. They are from PBE0 with 1/ε∞ of exact exchange, in one snapshot of PET-MAD's zero-point and 300 K vibrations. The channel's edges are HSE06's at r²SCAN's lattice, with the valence edge raised as spin–orbit coupling raises r²SCAN's. The code is our DFT code, but for the channel's lattice and spin–orbit shift and the glass's ε∞, which are VASP's.", "check_against_measurements": {"summary": "This method failed its check, against internal photoemission from one group on 12 channels and photoemission from seven groups on silicon. Between channels, a change in the insulator's conduction edge over the channel's valence edge was 0.68 eV off (root mean square), where 0.5 was allowed and predicting no change gives 0.70. A change of insulator was 0.69 eV off for electrons, against 0.64, and 0.87 for holes, against 0.92. Without silica, both were about twice as far off as predicting no change. Against internal photoemission, the conduction edges of insulators other than silica lay 0.5 eV too low on silicon, on average, and 0.5 eV too high on germanium. Barriers for holes were 0.7 eV too high on average, and Al₂O₃'s and HfO₂'s on silicon 0.9 to 2.3 eV too high. Nine of the alloy channels weren't compared, SiGe among them. The channel's gap, which the barrier for electrons subtracts, is unchecked, as are the density, the permittivity and the bonds.", "properties": {}}, "known_limit": "Where our DFT code holds a lanthanide's 4f shell in the core, it uses pslibrary's PAW files with an added f projector. That projector was set by agreement with VASP, so a repeat in VASP isn't wholly independent.", "caveats": ["The potential feels no long-range field, and it sets where the ions near the interface end up, and so the interface's dipole. Melting eight pairs again in r²SCAN moved their mean barriers by up to 0.7 eV, and the standard errors leave that out.", "A stack has a gap if r²SCAN gives it over 0.3 eV at its one k-point. The others are averaged in, and the mean is unsound if they are the majority.", "The learned potential treated Nd as La. DFT has Nd with its 4f shell in the core, so the edges leave out any 4f levels.", "By our own rule, a cell is partly crystallised if its cations' strongest Bragg peak is over half a perfect crystal's. Glassy ones have 0.15 to 0.4 of it, and some lie between.", "The hybrid's gaps of these glasses can miss those of real films by about 2 eV either way. Silica's is 9.9 eV against a measured 8.9 (Afanas'ev and Stesmans, 2000)."], "caution": "Some of these results are doubtful; see the notes after them.", "this_stack": {"electron_barrier_ev": 1.866, "hole_barrier_ev": 1.978, "r2scan_gap_at_one_k_point_ev": 1.112}, "mean_of_all_stacks": {"electron_barrier_ev": 2.361, "hole_barrier_ev": 1.483, "percent_with_a_gap": 70.0}, "partly_crystallised": false, "strongest_bragg_peak_of_the_cations": 0.206, "mean_atom_of_the_channel_faces": {"bonds_to_insulator_anions": 2.0, "bonds_to_insulator_cations": 0.062, "bonds_along_the_face": 0.0, "share_with_under_four_bonds": 0.062}, "largest_force_left_ev_angstrom": 0.636, "quench_ps": 13.8, "structure_from_learned_potential": {"lattice_angstrom": [[12.697, 0.0, 0.0], [0.0, 12.697, 0.0], [0.0, 0.0, 35.581]], "sites_fractional": [["Ga", 0.0133, 0.0173, 0.4406], ["In", 0.2013, 0.2252, 0.4463], ["Ga", 0.0054, 0.5308, 0.4475], ["In", 0.2203, 0.7158, 0.4545], ["Ga", 0.5065, 0.0092, 0.4414], ["In", 0.724, 0.2164, 0.4563], ["Ga", 0.5172, 0.5187, 0.4447], ["In", 0.7304, 0.7212, 0.4339], ["Sb", 0.1003, 0.3768, 0.4022], ["Sb", 0.3762, 0.1347, 0.4038], ["Sb", 0.1203, 0.8663, 0.4035], ["Sb", 0.3785, 0.63, 0.4044], ["Sb", 0.6179, 0.3654, 0.4071], ["Sb", 0.8779, 0.1362, 0.4017], ["Sb", 0.6102, 0.8749, 0.3986], ["Sb", 0.893, 0.6274, 0.3962], ["Ga", 0.9965, 0.2516, 0.3558], ["In", 0.25, 0.9982, 0.3584], ["Ga", 0.0074, 0.7584, 0.3544], ["In", 0.2478, 0.4968, 0.3593], ["Ga", 0.5004, 0.252, 0.3578], ["In", 0.7533, 0.0036, 0.3571], ["Ga", 0.4915, 0.745, 0.3561], ["In", 0.7463, 0.4915, 0.358], ["Sb", 0.1164, 0.125, 0.3123], ["Sb", 0.3836, 0.375, 0.3123], ["Sb", 0.1164, 0.625, 0.3123], ["Sb", 0.3836, 0.875, 0.3123], ["Sb", 0.6164, 0.125, 0.3123], ["Sb", 0.8836, 0.375, 0.3123], ["Sb", 0.6164, 0.625, 0.3123], ["Sb", 0.8836, 0.875, 0.3123], ["Ga", 0.0, 0.0, 0.2676], ["In", 0.25, 0.25, 0.2676], ["Ga", 0.0, 0.5, 0.2676], ["In", 0.25, 0.75, 0.2676], ["Ga", 0.5, 0.0, 0.2676], ["In", 0.75, 0.25, 0.2676], ["Ga", 0.5, 0.5, 0.2676], ["In", 0.75, 0.75, 0.2676], ["Sb", 0.1164, 0.375, 0.223], ["Sb", 0.3836, 0.125, 0.223], ["Sb", 0.1164, 0.875, 0.223], ["Sb", 0.3836, 0.625, 0.223], ["Sb", 0.6164, 0.375, 0.223], ["Sb", 0.8836, 0.125, 0.223], ["Sb", 0.6164, 0.875, 0.223], ["Sb", 0.8836, 0.625, 0.223], ["Ga", 0.0, 0.25, 0.1784], ["In", 0.25, 0.0, 0.1784], ["Ga", 0.0, 0.75, 0.1784], ["In", 0.25, 0.5, 0.1784], ["Ga", 0.5, 0.25, 0.1784], ["In", 0.75, 0.0, 0.1784], ["Ga", 0.5, 0.75, 0.1784], ["In", 0.75, 0.5, 0.1784], ["Sb", 0.1164, 0.125, 0.1338], ["Sb", 0.3836, 0.375, 0.1338], ["Sb", 0.1164, 0.625, 0.1338], ["Sb", 0.3836, 0.875, 0.1338], ["Sb", 0.6164, 0.125, 0.1338], ["Sb", 0.8836, 0.375, 0.1338], ["Sb", 0.6164, 0.625, 0.1338], ["Sb", 0.8836, 0.875, 0.1338], ["Ga", 0.9993, 0.0026, 0.089], ["In", 0.2572, 0.2482, 0.088], ["Ga", 0.0021, 0.5025, 0.0884], ["In", 0.2449, 0.7557, 0.0877], ["Ga", 0.4947, 0.004, 0.0886], ["In", 0.7542, 0.2437, 0.0893], ["Ga", 0.4979, 0.5012, 0.091], ["In", 0.7476, 0.7526, 0.0902], ["Sb", 0.1354, 0.3906, 0.0433], ["Sb", 0.4162, 0.1514, 0.0424], ["Sb", 0.125, 0.9009, 0.0407], ["Sb", 0.3791, 0.6155, 0.0452], ["Sb", 0.6219, 0.382, 0.0468], ["Sb", 0.8909, 0.1307, 0.043], ["Sb", 0.6176, 0.8773, 0.0443], ["Sb", 0.889, 0.6414, 0.0446], ["Ga", 0.0306, 0.255, 0.0004], ["In", 0.2429, 0.0864, 0.0028], ["Ga", 0.9794, 0.793, 0.9965], ["In", 0.289, 0.4682, 0.9887], ["Ga", 0.5188, 0.3234, 0.9866], ["In", 0.7758, 0.98, 0.0012], ["Ga", 0.5152, 0.7278, 0.0045], ["In", 0.7272, 0.5307, 0.0038], ["O", 0.8097, 0.5454, 0.9515], ["N", 0.1137, 0.098, 0.4697], ["Al", 0.0888, 0.7943, 0.6801], ["Nd", 0.1055, 0.6878, 0.6064], ["N", 0.7003, 0.5516, 0.6501], ["Nd", 0.8135, 0.231, 0.8401], ["Nd", 0.8591, 0.7762, 0.7246], ["O", 0.614, 0.0846, 0.4666], ["Nd", 0.7865, 0.1059, 0.6919], ["Al", 0.6338, 0.6766, 0.5047], ["N", 0.9399, 0.5199, 0.4945], ["Nd", 0.482, 0.5303, 0.9283], ["N", 0.0019, 0.4385, 0.683], ["N", 0.2919, 0.5852, 0.9442], ["Nd", 0.0366, 0.3026, 0.6012], ["N", 0.8226, 0.5919, 0.8161], ["O", 0.277, 0.6678, 0.576], ["O", 0.674, 0.4068, 0.8371], ["O", 0.5199, 0.7528, 0.5081], ["O", 0.4523, 0.8488, 0.73], ["O", 0.4321, 0.801, 0.97], ["O", 0.4545, 0.8469, 0.8164], ["O", 0.1676, 0.8554, 0.5815], ["Nd", 0.5537, 0.7704, 0.8704], ["Nd", 0.0237, 0.7342, 0.8973], ["N", 0.5975, 0.1286, 0.707], ["O", 0.7482, 0.7646, 0.6716], ["O", 0.8162, 0.0604, 0.6302], ["Nd", 0.0349, 0.2693, 0.9073], ["Nd", 0.8446, 0.9766, 0.7883], ["O", 0.7709, 0.3064, 0.7149], ["O", 0.2942, 0.1458, 0.8281], ["Al", 0.0985, 0.5084, 0.8616], ["O", 0.2114, 0.5901, 0.8583], ["Nd", 0.128, 0.4506, 0.5177], ["O", 0.6209, 0.3262, 0.9483], ["O", 0.1654, 0.1585, 0.769], ["O", 0.2228, 0.2979, 0.5879], ["O", 0.3201, 0.9838, 0.7759], ["O", 0.6155, 0.5882, 0.5415], ["O", 0.7219, 0.8771, 0.7524], ["Nd", 0.814, 0.5104, 0.8802], ["O", 0.2774, 0.1162, 0.6192], ["N", 0.9884, 0.6872, 0.6671], ["Nd", 0.5895, 0.7747, 0.7675], ["O", 0.0726, 0.9188, 0.6546], ["Nd", 0.0777, 0.034, 0.7263], ["Al", 0.2671, 0.1609, 0.6662], ["O", 0.2297, 0.7662, 0.9056], ["Nd", 0.9697, 0.1392, 0.5161], ["Nd", 0.7478, 1.0, 0.8993], ["N", 0.0073, 0.5471, 0.8989], ["Al", 0.5712, 0.5004, 0.8484], ["O", 0.709, 0.6451, 0.7338], ["O", 0.6353, 0.832, 0.9277], ["Nd", 0.3316, 0.355, 0.7295], ["O", 0.571, 0.175, 0.8272], ["O", 0.61, 0.6367, 0.9793], ["Nd", 0.7609, 0.7315, 0.9473], ["O", 0.1641, 0.2449, 0.681], ["N", 0.9741, 0.6222, 0.7476], ["Nd", 0.0334, 0.0071, 0.9464], ["Al", 0.2846, 0.6394, 0.8958], ["O", 0.4463, 0.4816, 0.4878], ["Nd", 0.3495, 0.704, 0.7107], ["O", 0.6274, 0.5824, 0.885], ["O", 0.3192, 0.9737, 0.8824], ["O", 0.3029, 0.108, 0.5418], ["O", 0.6294, 0.6076, 0.4609], ["O", 0.7953, 0.3418, 0.5938], ["Nd", 0.3525, 0.5585, 0.8054], ["Al", 0.3686, 0.3819, 0.5099], ["O", 0.3201, 0.0289, 0.9541], ["Nd", 0.7903, 0.2442, 0.9498], ["O", 0.9123, 0.8016, 0.8094], ["O", 0.3022, 0.4705, 0.541], ["Nd", 0.5603, 0.2682, 0.8865], ["O", 0.8468, 0.0254, 0.5524], ["N", 0.0699, 0.124, 0.5757], ["N", 0.4569, 0.4275, 0.8669], ["Nd", 0.4382, 0.023, 0.7172], ["Nd", 0.4925, 0.1274, 0.5219], ["Nd", 0.3074, 0.3114, 0.8589], ["O", 0.8616, 0.3349, 0.8918], ["O", 0.179, 0.1478, 0.8965], ["O", 0.1374, 0.3748, 0.8644], ["O", 0.9467, 0.7734, 0.5816], ["O", 0.0714, 0.8354, 0.7268], ["Nd", 0.5983, 0.2282, 0.7648], ["Al", 0.2244, 0.8781, 0.8772], ["O", 0.8296, 0.0467, 0.8453], ["O", 0.413, 0.6559, 0.8797], ["Nd", 0.836, 0.6836, 0.6242], ["N", 0.2106, 0.7971, 0.5041], ["N", 0.0548, 0.7155, 0.9607], ["Nd", 0.9935, 0.5194, 0.9643], ["O", 0.3988, 0.2065, 0.673], ["O", 0.1361, 0.5775, 0.4659], ["O", 0.0381, 0.9713, 0.7864], ["O", 0.4501, 0.2993, 0.5358], ["Nd", 0.5059, 0.485, 0.6747], ["N", 0.9576, 0.3354, 0.9653], ["O", 0.0984, 0.5062, 0.5832], ["O", 0.9945, 0.3228, 0.5372], ["O", 0.528, 0.6637, 0.6909], ["Nd", 0.8351, 0.4013, 0.5277], ["O", 0.5561, 0.156, 0.581], ["Nd", 0.4283, 0.6047, 0.5421], ["Al", 0.2138, 0.1566, 0.5765], ["Al", 0.002, 0.5728, 0.7008], ["O", 0.2184, 0.8564, 0.8286], ["Nd", 0.4348, 0.2676, 0.603], ["Al", 0.482, 0.8784, 0.5224], ["O", 0.3634, 0.5368, 0.7401], ["O", 0.7501, 0.7539, 0.4967], ["O", 0.3777, 0.8637, 0.5545], ["O", 0.3364, 0.4329, 0.6645], ["O", 0.4066, 0.1682, 0.895], ["N", 0.8889, 0.3948, 0.7826], ["Al", 0.035, 0.297, 0.6906], ["Nd", 0.2405, 0.9814, 0.4996], ["O", 0.916, 0.9794, 0.4778], ["O", 0.5569, 0.9755, 0.8869], ["O", 0.7955, 0.1751, 0.7729], ["N", 0.1098, 0.149, 0.9776], ["Nd", 0.083, 0.77, 0.7855], ["O", 0.838, 0.7259, 0.8843], ["O", 0.9138, 0.1135, 0.924], ["Nd", 0.8209, 0.3904, 0.6625], ["O", 0.945, 0.2433, 0.6561], ["Al", 0.5342, 0.2453, 0.6854], ["O", 0.4275, 0.962, 0.4843], ["O", 0.5883, 0.9601, 0.5345], ["O", 0.5775, 0.3155, 0.6437], ["Nd", 0.7115, 0.4987, 0.7772], ["Al", 0.8642, 0.2845, 0.7514], ["O", 0.2782, 0.3868, 0.7963], ["Nd", 0.1135, 0.0618, 0.8362], ["Al", 0.3275, 0.8537, 0.7954], ["Al", 0.6658, 0.6586, 0.6857], ["O", 0.2857, 0.7355, 0.7731], ["N", 0.8797, 0.8791, 0.969], ["Nd", 0.9641, 0.9781, 0.6027], ["N", 0.4075, 0.3831, 0.9632], ["O", 0.9881, 0.2398, 0.7333], ["Nd", 0.748, 0.9641, 0.5021], ["N", 0.517, 0.3517, 0.7221], ["O", 0.0064, 0.2101, 0.837], ["O", 0.8251, 0.5763, 0.5665], ["Nd", 0.6517, 0.4788, 0.5916], ["O", 0.6811, 0.0546, 0.9598], ["N", 0.7769, 0.2168, 0.5124], ["Nd", 0.9093, 0.6819, 0.5243], ["O", 0.2573, 0.3279, 0.488], ["O", 0.6886, 0.7912, 0.8276], ["O", 0.5481, 0.5769, 0.8068], ["N", 0.2194, 0.7527, 0.6616], ["Al", 0.2598, 0.7899, 0.5517], ["O", 0.4036, 0.1732, 0.7571], ["Al", 0.8127, 0.7283, 0.8332], ["Nd", 0.2512, 0.9221, 0.6326], ["Al", 0.9378, 0.5369, 0.7886], ["Nd", 0.4553, 0.0391, 0.8401], ["Nd", 0.2495, 0.744, 0.9729], ["Nd", 0.7367, 0.1583, 0.5828], ["Nd", 0.5089, 0.9635, 0.951], ["Al", 0.2934, 0.1222, 0.7799], ["O", 0.0547, 0.5174, 0.8145], ["Nd", 0.2703, 0.4785, 0.608], ["O", 0.7144, 0.1776, 0.8937], ["O", 0.4657, 0.4886, 0.5985], ["O", 0.095, 0.9246, 0.8879], ["O", 0.2626, 0.0369, 0.6896], ["Al", 0.2988, 0.0892, 0.9102], ["O", 0.8982, 0.9937, 0.721], ["Nd", 0.0787, 0.3281, 0.795]]}, "structure_after_r2scan": {"lattice_angstrom": [[12.697, 0.0, 0.0], [0.0, 12.697, 0.0], [0.0, 0.0, 35.581]], "sites_fractional": [["Ga", 0.0152, 0.0146, 0.4442], ["In", 0.2028, 0.2195, 0.4486], ["Ga", 0.0041, 0.5281, 0.4493], ["In", 0.224, 0.7108, 0.454], ["Ga", 0.5116, 0.012, 0.4439], ["In", 0.73, 0.2128, 0.4564], ["Ga", 0.5205, 0.5179, 0.4442], ["In", 0.7324, 0.7293, 0.4352], ["Sb", 0.0996, 0.3717, 0.4039], ["Sb", 0.3781, 0.1333, 0.405], ["Sb", 0.1169, 0.8629, 0.4049], ["Sb", 0.3793, 0.6254, 0.4036], ["Sb", 0.6213, 0.3636, 0.4075], ["Sb", 0.8821, 0.1306, 0.4022], ["Sb", 0.608, 0.8759, 0.3988], ["Sb", 0.8921, 0.6281, 0.3978], ["Ga", 0.9959, 0.2505, 0.3561], ["In", 0.2488, 0.9961, 0.3599], ["Ga", 0.0057, 0.757, 0.3548], ["In", 0.2455, 0.4931, 0.36], ["Ga", 0.4997, 0.2511, 0.3582], ["In", 0.7529, 0.0028, 0.3574], ["Ga", 0.4907, 0.7444, 0.3562], ["In", 0.7476, 0.4923, 0.3587], ["Sb", 0.1164, 0.125, 0.3123], ["Sb", 0.3836, 0.375, 0.3123], ["Sb", 0.1164, 0.625, 0.3123], ["Sb", 0.3836, 0.875, 0.3123], ["Sb", 0.6164, 0.125, 0.3123], ["Sb", 0.8836, 0.375, 0.3123], ["Sb", 0.6164, 0.625, 0.3123], ["Sb", 0.8836, 0.875, 0.3123], ["Ga", 0.0, 0.0, 0.2676], ["In", 0.25, 0.25, 0.2676], ["Ga", 0.0, 0.5, 0.2676], ["In", 0.25, 0.75, 0.2676], ["Ga", 0.5, 0.0, 0.2676], ["In", 0.75, 0.25, 0.2676], ["Ga", 0.5, 0.5, 0.2676], ["In", 0.75, 0.75, 0.2676], ["Sb", 0.1164, 0.375, 0.223], ["Sb", 0.3836, 0.125, 0.223], ["Sb", 0.1164, 0.875, 0.223], ["Sb", 0.3836, 0.625, 0.223], ["Sb", 0.6164, 0.375, 0.223], ["Sb", 0.8836, 0.125, 0.223], ["Sb", 0.6164, 0.875, 0.223], ["Sb", 0.8836, 0.625, 0.223], ["Ga", 0.0, 0.25, 0.1784], ["In", 0.25, 0.0, 0.1784], ["Ga", 0.0, 0.75, 0.1784], ["In", 0.25, 0.5, 0.1784], ["Ga", 0.5, 0.25, 0.1784], ["In", 0.75, 0.0, 0.1784], ["Ga", 0.5, 0.75, 0.1784], ["In", 0.75, 0.5, 0.1784], ["Sb", 0.1164, 0.125, 0.1338], ["Sb", 0.3836, 0.375, 0.1338], ["Sb", 0.1164, 0.625, 0.1338], ["Sb", 0.3836, 0.875, 0.1338], ["Sb", 0.6164, 0.125, 0.1338], ["Sb", 0.8836, 0.375, 0.1338], ["Sb", 0.6164, 0.625, 0.1338], ["Sb", 0.8836, 0.875, 0.1338], ["Ga", 0.0015, 0.9994, 0.0876], ["In", 0.2567, 0.249, 0.0872], ["Ga", 0.0048, 0.4991, 0.0872], ["In", 0.2478, 0.7521, 0.0867], ["Ga", 0.4974, 0.0015, 0.0873], ["In", 0.7568, 0.2416, 0.0887], ["Ga", 0.5004, 0.4995, 0.09], ["In", 0.7503, 0.7494, 0.089], ["Sb", 0.1282, 0.3803, 0.0405], ["Sb", 0.4099, 0.1452, 0.0411], ["Sb", 0.1223, 0.8868, 0.0394], ["Sb", 0.3795, 0.6124, 0.0434], ["Sb", 0.628, 0.3829, 0.0459], ["Sb", 0.8882, 0.1227, 0.0415], ["Sb", 0.6174, 0.8703, 0.0423], ["Sb", 0.8912, 0.6355, 0.0426], ["Ga", 0.0265, 0.2383, 0.9966], ["In", 0.2372, 0.063, 0.0025], ["Ga", 0.9785, 0.7793, 0.9928], ["In", 0.2906, 0.4626, 0.9884], ["Ga", 0.52, 0.3092, 0.9892], ["In", 0.778, 0.9682, 0.9977], ["Ga", 0.5164, 0.7198, 0.0012], ["In", 0.7312, 0.5312, 0.0001], ["O", 0.8144, 0.5436, 0.9462], ["N", 0.1184, 0.0914, 0.4729], ["Al", 0.1002, 0.785, 0.6768], ["Nd", 0.114, 0.6848, 0.6019], ["N", 0.7081, 0.5273, 0.6536], ["Nd", 0.8121, 0.2179, 0.836], ["Nd", 0.873, 0.7638, 0.7226], ["O", 0.6166, 0.0881, 0.4695], ["Nd", 0.7574, 0.067, 0.7013], ["Al", 0.631, 0.6851, 0.5043], ["N", 0.9401, 0.5075, 0.4958], ["Nd", 0.4845, 0.5072, 0.9244], ["N", 0.9971, 0.4185, 0.6759], ["N", 0.2937, 0.5666, 0.9398], ["Nd", 0.0605, 0.3155, 0.6016], ["N", 0.8363, 0.5686, 0.8138], ["O", 0.2988, 0.6624, 0.5752], ["O", 0.6796, 0.3814, 0.8294], ["O", 0.5145, 0.7523, 0.5125], ["O", 0.4349, 0.8372, 0.7378], ["O", 0.4331, 0.7899, 0.9663], ["O", 0.4647, 0.8317, 0.8151], ["O", 0.1748, 0.842, 0.5768], ["Nd", 0.5603, 0.7334, 0.8621], ["Nd", 0.0237, 0.7165, 0.8957], ["N", 0.5804, 0.1108, 0.7129], ["O", 0.7649, 0.7438, 0.6698], ["O", 0.7954, 0.0803, 0.6391], ["Nd", 0.0337, 0.2522, 0.9018], ["Nd", 0.8518, 0.9602, 0.786], ["O", 0.7796, 0.2574, 0.7064], ["O", 0.2795, 0.1268, 0.8282], ["Al", 0.1084, 0.4817, 0.8567], ["O", 0.2302, 0.5505, 0.8516], ["Nd", 0.1323, 0.4498, 0.5177], ["O", 0.6175, 0.2957, 0.9502], ["O", 0.1551, 0.1344, 0.7698], ["O", 0.2391, 0.2976, 0.5888], ["O", 0.3324, 0.9783, 0.7764], ["O", 0.6331, 0.5943, 0.5412], ["O", 0.7226, 0.8885, 0.7452], ["Nd", 0.8204, 0.4953, 0.8756], ["O", 0.2869, 0.112, 0.6189], ["N", 0.008, 0.6709, 0.6646], ["Nd", 0.6012, 0.7737, 0.7609], ["O", 0.0725, 0.9099, 0.6512], ["Nd", 0.0778, 0.0162, 0.7254], ["Al", 0.2702, 0.1522, 0.6659], ["O", 0.2248, 0.7374, 0.897], ["Nd", 0.9832, 0.1315, 0.5219], ["Nd", 0.736, 0.9965, 0.8959], ["N", 0.0175, 0.5289, 0.8937], ["Al", 0.5737, 0.465, 0.8457], ["O", 0.717, 0.6424, 0.7345], ["O", 0.633, 0.8265, 0.9131], ["Nd", 0.3312, 0.3393, 0.7235], ["O", 0.5193, 0.1701, 0.827], ["O", 0.6162, 0.6359, 0.9745], ["Nd", 0.7582, 0.7254, 0.9385], ["O", 0.1788, 0.2451, 0.6836], ["N", 0.9838, 0.6028, 0.7439], ["Nd", 0.0303, 0.9943, 0.939], ["Al", 0.2884, 0.6127, 0.8902], ["O", 0.4532, 0.4742, 0.4874], ["Nd", 0.3559, 0.6949, 0.7064], ["O", 0.6341, 0.5561, 0.8797], ["O", 0.307, 0.952, 0.8827], ["O", 0.3077, 0.1074, 0.5411], ["O", 0.6238, 0.6169, 0.4603], ["O", 0.7798, 0.3258, 0.5928], ["Nd", 0.3534, 0.5435, 0.7947], ["Al", 0.3713, 0.3768, 0.5102], ["O", 0.3216, 0.0135, 0.9536], ["Nd", 0.7919, 0.2332, 0.9427], ["O", 0.9053, 0.7814, 0.7964], ["O", 0.3065, 0.4697, 0.5393], ["Nd", 0.5418, 0.2279, 0.8917], ["O", 0.8563, 0.0347, 0.5613], ["N", 0.0834, 0.125, 0.5783], ["N", 0.4689, 0.3949, 0.8707], ["Nd", 0.4229, 0.0165, 0.7182], ["Nd", 0.4894, 0.1241, 0.5256], ["Nd", 0.3185, 0.2992, 0.8495], ["O", 0.8658, 0.3224, 0.8871], ["O", 0.1484, 0.0998, 0.8988], ["O", 0.1462, 0.3467, 0.8616], ["O", 0.9502, 0.7259, 0.5789], ["O", 0.0815, 0.8234, 0.7236], ["Nd", 0.577, 0.2165, 0.7685], ["Al", 0.2212, 0.8525, 0.8694], ["O", 0.8171, 0.0317, 0.8412], ["O", 0.4197, 0.6346, 0.8791], ["Nd", 0.8567, 0.6492, 0.627], ["N", 0.2483, 0.7921, 0.5021], ["N", 0.0591, 0.7023, 0.9581], ["Nd", 0.9921, 0.505, 0.9578], ["O", 0.4016, 0.1946, 0.6742], ["O", 0.1353, 0.5754, 0.4671], ["O", 0.0397, 0.9475, 0.7853], ["O", 0.4524, 0.2964, 0.5372], ["Nd", 0.5146, 0.4717, 0.6779], ["N", 0.9599, 0.321, 0.96], ["O", 0.1127, 0.5015, 0.583], ["O", 0.0072, 0.3159, 0.5389], ["O", 0.5389, 0.6578, 0.6916], ["Nd", 0.8459, 0.3777, 0.53], ["O", 0.5473, 0.146, 0.5842], ["Nd", 0.4423, 0.5925, 0.5405], ["Al", 0.2249, 0.1569, 0.5768], ["Al", 0.0089, 0.5521, 0.6969], ["O", 0.232, 0.8397, 0.8207], ["Nd", 0.4361, 0.2682, 0.607], ["Al", 0.4862, 0.8813, 0.5255], ["O", 0.3672, 0.5234, 0.7294], ["O", 0.7461, 0.7618, 0.4962], ["O", 0.3813, 0.8785, 0.5581], ["O", 0.3576, 0.4086, 0.6573], ["O", 0.3713, 0.163, 0.8946], ["N", 0.8866, 0.3751, 0.7749], ["Al", 0.0408, 0.2789, 0.687], ["Nd", 0.2493, 0.9753, 0.5014], ["O", 0.9212, 0.9812, 0.4823], ["O", 0.5475, 0.0126, 0.8905], ["O", 0.7932, 0.1544, 0.7703], ["N", 0.1027, 0.1247, 0.9772], ["Nd", 0.0911, 0.7631, 0.7818], ["O", 0.8415, 0.7122, 0.8776], ["O", 0.9048, 0.0979, 0.9201], ["Nd", 0.8182, 0.357, 0.6584], ["O", 0.9772, 0.2156, 0.6479], ["Al", 0.5369, 0.2312, 0.6876], ["O", 0.4336, 0.966, 0.4869], ["O", 0.5955, 0.9596, 0.5369], ["O", 0.5821, 0.3019, 0.6465], ["Nd", 0.7168, 0.4878, 0.7761], ["Al", 0.8633, 0.2588, 0.746], ["O", 0.2793, 0.3717, 0.7882], ["Nd", 0.1088, 0.045, 0.834], ["Al", 0.3478, 0.8357, 0.7856], ["Al", 0.6775, 0.6438, 0.6856], ["O", 0.2908, 0.7106, 0.769], ["N", 0.8757, 0.8613, 0.9645], ["Nd", 0.9632, 0.0288, 0.6159], ["N", 0.4124, 0.3764, 0.9662], ["O", 0.9935, 0.2213, 0.7298], ["Nd", 0.7565, 0.9859, 0.5081], ["N", 0.5211, 0.3399, 0.7235], ["O", 0.0008, 0.1915, 0.8344], ["O", 0.8259, 0.5359, 0.5712], ["Nd", 0.6588, 0.4755, 0.5922], ["O", 0.6794, 0.0413, 0.9579], ["N", 0.7867, 0.1981, 0.5123], ["Nd", 0.877, 0.6543, 0.5276], ["O", 0.2561, 0.3271, 0.489], ["O", 0.6909, 0.7572, 0.818], ["O", 0.5392, 0.5431, 0.8052], ["N", 0.2329, 0.7532, 0.6585], ["Al", 0.2798, 0.784, 0.5511], ["O", 0.3855, 0.1713, 0.7543], ["Al", 0.8192, 0.7073, 0.8258], ["Nd", 0.2474, 0.9197, 0.6273], ["Al", 0.9454, 0.5137, 0.7834], ["Nd", 0.434, 0.0172, 0.8408], ["Nd", 0.2531, 0.7272, 0.9642], ["Nd", 0.7236, 0.1519, 0.5878], ["Nd", 0.5074, 0.9511, 0.948], ["Al", 0.2862, 0.1112, 0.7798], ["O", 0.0582, 0.4826, 0.8104], ["Nd", 0.2879, 0.483, 0.6046], ["O", 0.7115, 0.1737, 0.8881], ["O", 0.4757, 0.4856, 0.5947], ["O", 0.0883, 0.892, 0.8787], ["O", 0.2551, 0.0289, 0.6886], ["Al", 0.2814, 0.0682, 0.9101], ["O", 0.9065, 0.9708, 0.7193], ["Nd", 0.0743, 0.3024, 0.7908]]}, "definitions": "The barrier for holes is the channel's valence edge less the insulator's, and that for electrons is the insulator's conduction edge less the channel's. By our own rule, the glass's valence edge passes over one filled level for every 20 anions, which in oxides usually puts it 0.2 to 0.7 eV under the highest, and with nitrogen can put it further. Its conduction edge passes over up to as many empty levels that are spread over fewer than ten atoms.", "notes_on_the_results": {"caveats": ["The channel has next to no gap in this calculation, and any that the real one has would lower the barrier for electrons."]}, "run_times": ["r²SCAN and HSE06 on the channel's crystal in our DFT code (8 atoms): 296 s on 16 vCPUs (Intel Xeon).", "melt, quench and vibrations of the glass with PET-MAD, 6 runs (104 atoms): 889 to 1,628 s each on 4 vCPUs (Intel Xeon).", "r²SCAN relaxation of the glass in our DFT code, 6 runs (104 atoms): 188 to 490 s each on 16 vCPUs (AMD EPYC).", "levels of the glass in our DFT code, once with HSE06 and twice with dielectric-dependent PBE0, 6 runs (104 atoms): 251 to 477 s each on 16 vCPUs (AMD EPYC).", "melt and quench of the insulator on the channel with PET-MAD, 10 runs (264 atoms): 1,283 to 1,765 s each on 16 vCPUs (AMD EPYC).", "r²SCAN relaxation of the stack in our DFT code, 10 runs (264 atoms): 580 to 1,126 s each on 16 vCPUs (AMD EPYC, Intel Xeon)."]}